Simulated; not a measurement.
{"formula": "CaMg3Br8", "space_group": "R-3m", "property": "relaxed structure and formation energy", "method": {"name": "r²SCAN+rVV10", "program": "dft", "known_error": "On layered crystals in our tests, it missed measured formation enthalpies by 0.08 eV per atom and volumes by 1.9% on average. Its competing phases and elements may have used any of our builds. Put on one zero, their energies agreed within 0.13 meV per atom in nine of ten, but about one magnetic run in fifty ended in another state."}, "notes": ["The hull is built from a list of measured and predicted phases of these elements, in the same method. Most of those were relaxed by a learned potential and then loosely by DFT, which in a few left the potential's cell as it was.", "A label such as Br1 counts that element's sites, in the structure's order.", "The formation energy is relative to fcc Ca, hcp Mg and solid Br₂.", "The gap of a halide in r²SCAN+rVV10 is typically 25 to 35% too narrow, by our tests."], "values": {"formation_energy_eV_per_atom": -1.841, "energy_above_hull_meV_per_atom": 16, "cohesive_energy_eV_per_atom": 3.47, "band_gap_eV": 4.9, "gap_is_direct": true, "least_direct_gap_eV": 4.9, "density_g_per_cm3": 3.71, "volume_Å3_per_atom": 28.03, "magnetic_order": "none", "dimensions_of_bonding": 2, "is_polar": false, "nearest_neighbours_Å": {"Mg–Br": 2.68, "Ca–Br": 2.84}, "neighbours": {"Ca": "6 Br at 2.84 Å [CaBr₆ octahedron, angles 86 to 94°]", "Mg": "6 Br (4 at 2.68 and 2 at 2.72 Å) [MgBr₆ octahedron, angles 86 to 94°]", "Br1": "3 Mg at 2.72 Å", "Br2": "2 Mg at 2.68 Å and 1 Ca at 2.84 Å"}, "shortest_distances_of_other_pairs_Å": {"Ca–Mg": 3.93, "Mg–Mg": 3.93}, "lowest_mixture_of_other_formulas": [{"formula": "MgBr2", "space_group": "P-3m1", "share_of_atoms": 0.75, "formation_energy_eV_per_atom": -1.71, "structure_is_from": "the Materials Project"}, {"formula": "CaBr2", "space_group": "R-3m", "share_of_atoms": 0.25, "formation_energy_eV_per_atom": -2.298, "structure_is_from": "Alexandria"}], "energy_above_that_mixture_meV_per_atom": 16}, "structure": {"cell": {"a": 7.862, "c": 18.855}, "sites": [["Ca", "3a", 0, 0, 0], ["Mg", "9e", 0.5, 0, 0], ["Br", "6c", 0, 0, 0.2542], ["Br", "18h", 0.1575, 0.8425, 0.5859]], "relaxed_in": "r²SCAN+rVV10", "before_relaxation": {"source": "a calculated one from the Alexandria database", "space_group": "C2/m", "cell": {"a": 13.793, "b": 7.957, "c": 8.503, "beta": 124.19}, "sites": [["Ca", "2a", 0, 0, 0], ["Mg", "2b", 0, 0.5, 0], ["Mg", "4e", 0.25, 0.25, 0], ["Br", "4i", 0.2515, 0, 0.2185], ["Br", "4i", 0.2598, 0, 0.7875], ["Br", "8j", 0.0122, 0.2637, 0.7813]]}}, "notes_on_the_results": {"notes": ["DFT reaches this structure both by itself and after a learned potential has taken the relaxation's first steps. No distortion of lower symmetry was looked for, except any that an order of spins or orbitals brings, so the crystal may be unstable against one.", "The crystal's relaxation began in space group C2/m with 12 atoms in the primitive cell, and ended within 0.03 Å of the higher symmetry of space group R-3m.", "Through its 6 Br, Ca shares edges with 6 Mg. Through its 6 Br, Mg shares edges with 2 Ca and 4 Mg.", "The strongest bonds, judged by their lengths, form layers, and the shortest contact between those is Br–Br at 3.89 Å.", "The CaBr₂ in the mixture lies 7 meV per atom below a measured form, which is in space group Pnnm (COD 4031227).", "No other structure of this formula was found to lie lower.", "No moments survive from a start with parallel spins.", "The band gap is direct, at Γ."]}, "run_times": {"relaxation_and_ground_state": ["The learned potential PET-MAD, first guess at the structure, which DFT may not use (12 atoms): 15 s on 4 vCPUs (AMD EPYC).", "r²SCAN+rVV10 single point, 2 runs (12 atoms, 3×3×3 k-mesh, spin-polarised): 20 s each on 4 vCPUs (AMD EPYC).", "r²SCAN+rVV10 relaxation, 2 runs (12 atoms): 4 s (5×5×5 k-mesh, 2 steps) and 24 s (3×3×3 k-mesh, 7 steps) on 16 vCPUs.", "r²SCAN+rVV10 relaxation, 2 runs (12 atoms, 16 k-points, 5 steps): 12 to 21 s each on 4 vCPUs.", "r²SCAN+rVV10 single point with band energies (12 atoms, 3×3×3 k-mesh, bands at 39 k-points): 9 s on 16 vCPUs (Intel Xeon).", "r²SCAN+rVV10 single point with band energies (12 atoms, 3×3×3 k-mesh, bands at 3 k-points): 6 s on 4 vCPUs (Intel Xeon).", "Together these used 16 vCPU-minutes."]}}